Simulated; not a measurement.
{"step": "H in the O vacancy → the vacancy + H on a nearby anion, in a cell of charge +1", "site": "a vacancy of O", "place": "2.1 Å into the orthorhombic Hf₀.₅Zr₀.₅O₂ from interface 1, orthorhombic Hf₀.₅Zr₀.₅O₂(100) under amorphous Al₂O₃", "stack": "orthorhombic Hf₀.₅Zr₀.₅O₂(100) on amorphous Al₂O₃", "series": ["the reactions of one O vacancy (at O130, a vacancy of O) in a stack of orthorhombic Hf₀.₅Zr₀.₅O₂(100) on amorphous Al₂O₃, by the reagent", "the step H in the O vacancy → the vacancy + H on a nearby anion, in a cell of charge +1, at the O vacancy of orthorhombic Hf₀.₅Zr₀.₅O₂ in a stack of orthorhombic Hf₀.₅Zr₀.₅O₂(100) on amorphous Al₂O₃, by its depth at interface 1, orthorhombic Hf₀.₅Zr₀.₅O₂(100) under amorphous Al₂O₃"], "model": "The clean cell has 285 atoms and is 11.3 × 11.3 Å in the plane. It repeats 13 Å of orthorhombic Hf₀.₅Zr₀.₅O₂ and 11 Å of amorphous Al₂O₃, with no vacuum. The periodic stack has 13 Å of orthorhombic Hf₀.₅Zr₀.₅O₂(100), at its own lattice, and 11 Å of amorphous Al₂O₃, with two abrupt interfaces and no hydrogen. The crystal's longest axis is normal to the interfaces, so it is polarised along them, and not across them. The glass was melted and quenched between the crystal's faces, with springs to keep the crystal whole, on the learned potential NEP89, and then annealed on the learned potential PET-MAD, while a restraint kept the layers from polarising along the normal. This one was chosen from 8 that r²SCAN relaxed, by their energies, gaps, built-in fields and odd coordinations. It was made with Hf, of which Zr then replaced half, in an ordered pattern. r²SCAN aged it by keeping whichever of 322 local disturbances lowered it, and relaxed its atoms and its period. The disorder of so small a cell leaves a built-in field of about 0.3 V/nm in the orthorhombic Hf₀.₅Zr₀.₅O₂, in r²SCAN. It is one model of many possible local structures.", "method": "Plane-wave PAW DFT in our DFT code, with waves that fade out about a cutoff of 510 eV and end at 561, the one k-point (¼, ¼, ¼) and 0.01 eV of Gaussian smearing. A model of springs sketched routes for this step, with its possible partners and the sides from which they meet. A learned potential followed those, and proposed 4 routes. The meta-GGA r²SCAN took a single point at each one's top, and relaxed the ends of the lowest 2, with all atoms free in a fixed lattice. It ran a climbing-image nudged elastic band of five inner images on 1 of them. The screened hybrid HSE06 then relaxed that route's ends and band again. The values in the double range-separated hybrid HISS are single points on HSE06's structures. A charge's periodic images are removed by this study's own solution of Komsa and Pasquarello's model for layered dielectrics. A band edge is the bulk's in the same functional, lined up by the potential in its layer. Every functional's start, top and end were solved with a search for lower electronic states. This is one step at one site of one model, and another mechanism can be lower. The energies have no vibrations, tunnelling or temperature.", "known_errors": "Against 10 measured activation energies of H₂'s reaction with dangling bonds and of the H's loss, with zero-point terms, HSE06 was 0.35 eV off on average (16% of their size). That missed our marks, but beat predicting no change between like cases. The others' mean misses were: HISS 0.36 eV (17%), r²SCAN 0.39 eV (18%). At the Si and Ge of a channel, its barriers counted from H₂ in the gas were on average 0.33 eV too low (21%), and its energies to free an H atom 0.48 eV too high (18%). Some of the measured barriers count from H₂ dissolved in the oxide, which could move that first error by 0.1 eV (6%) either way. Those are all in Si, SiGe, SiC or SiO₂, and no other material's, passivant's or step's energy was checked. In 162 cases drawn at random, a wider search from another seed found a top over 0.1 eV lower in r²SCAN for 11, by up to 1.05 eV (65% of its barrier). In 124 cases, VASP's r²SCAN barrier on the same structures differed by 0.01 eV on average (0.9%).", "notes": ["In HSE06 and r²SCAN the end lies under 0.03 eV below the top, and so is hardly a minimum."], "conventions": "The reaction energy is the end's less the start's. Each is this route's own local minimum, with the reactants or the products side by side, and their lowest form can lie well under it. Atoms keep their numbers in the clean stack, but for added ones and the site's own H, which follow those, and z runs across the layers. Each near atom is given in one periodic image, so a bond may cross the cell's edge. An IAO charge is an atom's charge in our DFT code's intrinsic atomic orbitals. This thin cell's gap is wider than the bulk's, so it can hold a carrier on atoms that it would leave in a thick layer.", "bonds_in_HSE06": {"broken": ["Zr42–H286"], "formed": ["Zr43–H286", "O99–H286", "O137–H286"]}, "barrier_eV": {"HSE06": 2.93, "HISS": 3.11, "r²SCAN": 3.05}, "reverse_barrier_eV": {"HSE06": 0.03, "HISS": 0.03, "r²SCAN": 0.02}, "reaction_energy_eV": {"HSE06": 2.9, "HISS": 3.08, "r²SCAN": 3.03}, "agreement_of_the_functionals": {"spread_of_the_barrier": "0.18 eV, or 6% of HSE06's barrier", "all_give_the_reaction_energy_one_sign": true}, "paths": {"HSE06": {"distance_along_it_angstrom": [0.0, 0.48, 0.97, 1.48, 2.0, 2.48, 2.87], "uncorrected_energy_eV": [0.0, 0.12, 0.72, 2.16, 2.78, 2.93, 2.9], "lengths_angstrom": {"Zr42–H286": [2.09, 2.23, 2.56, 2.87, 3.31, 3.75, 4.08], "Zr43–H286": [3.91, 3.6, 3.14, 2.77, 2.44, 2.25, 2.17], "Hf47–H286": [2.1, 2.1, 2.06, 2.06, 2.16, 2.27, 2.37], "O99–H286": [3.16, 2.87, 2.55, 2.35, 2.04, 1.62, 1.34], "O137–H286": [2.47, 2.36, 2.01, 1.45, 1.03, 1.0, 1.06]}}, "r²SCAN": {"distance_along_it_angstrom": [0.0, 0.47, 0.96, 1.49, 1.99, 2.48, 2.8], "uncorrected_energy_eV": [0.0, 0.12, 0.7, 2.13, 2.88, 3.04, 3.03], "lengths_angstrom": {"Zr42–H286": [2.08, 2.25, 2.6, 2.94, 3.35, 3.8, 4.08], "Zr43–H286": [3.92, 3.6, 3.15, 2.76, 2.45, 2.25, 2.18], "Hf47–H286": [2.09, 2.1, 2.05, 2.05, 2.15, 2.28, 2.37], "O99–H286": [3.18, 2.87, 2.54, 2.3, 2.02, 1.59, 1.36], "O137–H286": [2.46, 2.37, 2.04, 1.49, 1.05, 1.01, 1.06]}}}, "hydrogen's_vibrations_in_r²SCAN": {"moving_atoms_with_all_others_held": ["H286"], "harmonic_modes_per_cm": {"start": [845, 927, 1431], "top": ["203i", 1316, 2756], "end": [850, 1410, 1892]}, "zero_point_energy_to_add_eV": {"barrier": {"H": 0.054, "D": 0.038}, "reverse_barrier": {"H": -0.005, "D": -0.004}, "reaction_energy": {"H": 0.059, "D": 0.042}}}, "rates": {"about": "Estimates as (kT/h) exp(−barrier/kT), with any zero-point term above, and with no entropy or tunnelling. They are for atoms that already lie as at that end, so the supply of a reactant isn't in them. A barrier under 0.15 eV has none, nor has a path with no top between its ends, or an end that is held or that lies over a dip. The isotope ratio is from the harmonic partition functions of the modes above. An error of 0.1 eV is a factor of 18 at 125 °C, and of 6 at 400 °C.", "forward at 125 °C": {"log10_per_second": {"HSE06": -24.9, "HISS": -27.1, "r²SCAN": -26.4}, "spread_in_decades": 2.2, "rate_over_that_with_D_for_every_moving_H": 0.7}, "forward at 400 °C": {"log10_per_second": {"HSE06": -9.2, "HISS": -10.5, "r²SCAN": -10.1}, "spread_in_decades": 1.3, "rate_over_that_with_D_for_every_moving_H": 1.0}}, "electrons_in_HSE06": {"gap of orthorhombic Hf₀.₅Zr₀.₅O₂, eV": 5.57, "start": {"iao_charges": {"H286": -0.35, "Hf47": 1.53, "Zr42": 1.57, "Hf38": 1.54, "O137": -0.79}, "localised orbitals over the valence edge of orthorhombic Hf₀.₅Zr₀.₅O₂": [{"eV": -0.02, "spin": "both", "filling": 1.0, "largest_shares": {"H286": 0.2, "O137": 0.16, "O262": 0.06, "O237": 0.05}}]}, "top": {"iao_charges": {"H286": 0.33, "Hf47": 1.34, "Zr42": 1.39, "Hf38": 1.38, "O137": -0.75}, "localised orbitals over the valence edge of orthorhombic Hf₀.₅Zr₀.₅O₂": [{"eV": 3.44, "spin": "both", "filling": 1.0, "largest_shares": {"Zr42": 0.2, "Hf47": 0.16, "H286": 0.12, "Hf38": 0.1}}, {"eV": 5.57, "spin": "both", "filling": 0.0, "largest_shares": {"Hf38": 0.08, "Zr31": 0.08, "Zr42": 0.08, "Zr33": 0.07}}]}, "end": {"iao_charges": {"H286": 0.34, "Hf47": 1.36, "Zr42": 1.37, "Hf38": 1.4, "O137": -0.77}, "localised orbitals over the valence edge of orthorhombic Hf₀.₅Zr₀.₅O₂": [{"eV": 3.49, "spin": "both", "filling": 1.0, "largest_shares": {"Zr42": 0.22, "Hf47": 0.18, "Hf38": 0.11, "H286": 0.06}}]}}, "ends_in_HSE06": {"start": [{"atom": "H286", "bonds_angstrom": {"Zr42": 2.086, "Hf47": 2.096, "Hf38": 2.454}, "bond_angles_degrees": [106.0, 120.5, 131.1]}, {"atom": "Hf47", "bonds_angstrom": {"O274": 2.03, "O137": 2.056, "O120": 2.095, "O253": 2.095, "H286": 2.096, "O110": 2.171, "O261": 2.222}}, {"atom": "Zr42", "bonds_angstrom": {"O131": 2.05, "H286": 2.086, "O94": 2.11, "O227": 2.159, "O114": 2.165, "O149": 2.183, "O107": 2.191}}, {"atom": "Hf38", "bonds_angstrom": {"O82": 2.003, "O80": 2.033, "O99": 2.074, "O107": 2.122, "O70": 2.263, "O115": 2.283, "H286": 2.454}}, {"atom": "O137", "bonds_angstrom": {"Al180": 1.846, "Hf47": 2.056, "Zr43": 2.057}, "bond_angles_degrees": [99.7, 106.6, 153.5]}], "end": [{"atom": "H286", "bonds_angstrom": {"O137": 1.063, "O99": 1.341, "Zr43": 2.173}, "bond_angles_degrees": [77.4, 82.0, 159.0]}, {"atom": "Hf47", "bonds_angstrom": {"O274": 2.078, "O253": 2.089, "O120": 2.109, "O110": 2.118, "O261": 2.154, "O137": 2.184}}, {"atom": "Zr42", "bonds_angstrom": {"O94": 2.082, "O131": 2.104, "O227": 2.163, "O107": 2.189, "O149": 2.247, "O114": 2.247}}, {"atom": "Hf38", "bonds_angstrom": {"O82": 1.991, "O80": 2.083, "O107": 2.103, "O99": 2.113, "O70": 2.245, "O115": 2.348}}, {"atom": "O137", "bonds_angstrom": {"H286": 1.063, "Al180": 1.95, "Hf47": 2.184, "Zr43": 2.2}, "bond_angles_degrees": [74.5, 86.3, 95.9, 101.4, 148.3, 160.7]}]}, "near_atoms_in_HSE06_angstrom": {"start": {"H286": [0.96, 1.81, -0.18], "O137": [-0.02, -0.14, 0.96], "O99": [-0.59, -0.62, -1.46], "Zr43": [-1.85, -0.86, 0.34], "Hf47": [1.99, 0.23, 0.73], "Hf38": [-0.65, 1.38, -1.98], "O120": [2.12, -1.28, -0.72], "O115": [-2.44, 0.91, -0.65], "Al180": [-0.31, 0.71, 2.58], "O265": [-2.12, 0.55, 2.13], "Zr32": [0.67, -2.01, -2.27], "O253": [1.46, 1.13, 2.55], "O149": [-0.69, 2.62, 1.83], "O274": [2.37, -1.44, 1.83], "O82": [1.21, 1.36, -2.72], "O107": [-1.07, 3.09, -0.79], "O237": [-0.02, -1.04, 3.44], "O110": [3.31, 0.98, -0.82], "Zr42": [0.59, 3.76, 0.47], "O261": [3.76, 0.94, 1.87], "Zr31": [2.92, 2.57, -2.2], "O94": [1.76, 3.97, -1.27], "O227": [2.51, 3.54, 1.44], "Al200": [2.74, 2.38, 2.82]}, "top, those over 0.1 Å from the start": {"H286": [0.0, 0.0, 0.0], "O137": [0.01, -0.29, 0.96], "Zr43": [-2.01, -0.95, 0.37], "Hf47": [2.14, 0.3, 0.7], "O265": [-2.1, 0.44, 2.11], "O149": [-0.7, 2.52, 1.81], "Zr42": [0.62, 3.67, 0.43]}, "end, those over 0.1 Å from the start": {"H286": [-0.03, -0.31, -0.16], "O137": [0.01, -0.28, 0.9], "O99": [-0.48, -0.58, -1.39], "Zr43": [-2.03, -0.94, 0.39], "Hf47": [2.1, 0.32, 0.68], "Hf38": [-0.58, 1.45, -1.96], "O265": [-2.11, 0.44, 2.12], "O149": [-0.7, 2.52, 1.81]}}, "run_times": ["r²SCAN relaxation in our DFT code (285 atoms): 179 s on 16 vCPUs (AMD EPYC).", "r²SCAN single point with a search for lower states in our DFT code, 4 runs (285 atoms): 318 to 889 s each on 16 vCPUs (AMD EPYC, Intel Xeon).", "sketches of the reaction's routes from a model of springs: 5 s on 2 vCPUs (AMD EPYC).", "searches for saddles and their ends with a learned potential, and not DFT (285 atoms): 18 s on one shared H100.", "r²SCAN single point in our DFT code, 4 runs (285 atoms): 69 to 220 s each on 16 vCPUs (AMD EPYC, Intel Xeon, Intel Xeon 6975P-C).", "r²SCAN relaxation of a reaction's end in our DFT code, 4 runs (285 atoms): 116 to 287 s each on 16 vCPUs (AMD EPYC, AMD EPYC 9755, Intel Xeon).", "r²SCAN elastic band in our DFT code (285 atoms): 1,385 s on 16 vCPUs (Intel Xeon).", "HSE06 relaxation in our DFT code (285 atoms): 685 s on 16 vCPUs (AMD EPYC).", "HSE06 single point with a search for lower states in our DFT code (285 atoms): 51 s on one H200.", "HSE06 relaxation of a reaction's end in our DFT code, 2 runs (285 atoms): 496 to 1,069 s each on 16 vCPUs (AMD EPYC, Intel Xeon).", "HSE06 elastic band in our DFT code (285 atoms): 3,573 s on 32 vCPUs (AMD EPYC).", "HSE06 single point with a search for lower states in our DFT code, 3 runs (285 atoms): 1,158 to 1,382 s each on 32 vCPUs (AMD EPYC).", "HISS single point with a search for lower states in our DFT code, 3 runs (285 atoms): 1,452 to 2,039 s each on 32 vCPUs (AMD EPYC, Intel Xeon).", "HISS single point with a search for lower states in our DFT code (285 atoms): 72 s on one H200.", "r²SCAN displacements of hydrogen in our DFT code, 3 runs (285 atoms): 379 to 559 s each on 16 vCPUs (AMD EPYC, Intel Xeon)."]}